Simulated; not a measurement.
{"formula": "Zn3Al2SeS5", "space_group": "R3", "property": "large polarons", "method": {"name": "r²SCAN, by Fröhlich's model and Feynman's solution of it, from the band masses, the Born charges and the vibrations at Γ", "program": "dft", "known_error": "In our tests on six simple semiconductors and halides, the electrons' coupling lay within 20% of the value that follows from measurements in five (listed by Devreese, arXiv:cond-mat/0004497) and was half of it in CuCl (whose measured phonon we took from memory), and holes, edges of d or f bands and compounds of Pb, Bi or Po weren't tested."}, "notes": ["Spin–orbit coupling is left out. Where an edge is made of the levels of Se, other than s levels, it can change that carrier's mass severalfold, and the other values change with the mass.", "Masses are in electron masses, at the polar phonons' energy from each band edge, and α is the Fröhlich coupling. The model leaves out short-range forces, which can trap a carrier whatever its α.", "Here k is in the reciprocal vectors of the cell that is given.", "The remaining notes are on the crystal's structure and ground state.", "The gap in r²SCAN is typically 20 to 30% too narrow, by our tests."], "caution": "Some of these results are doubtful; see the notes after them.", "values": {"electron_frohlich_coupling": 0.679, "electron_polaron_binding_meV": 28, "electron_polaron_mass_m_e": 0.26, "hole_frohlich_coupling": 1.86, "hole_polaron_binding_meV": 76, "hole_polaron_mass_m_e": 2.3, "mean_longitudinal_polar_phonon_meV": 40}, "structure": {"cell": {"a": 6.637, "c": 18.379}, "sites": [["Zn", "9b", 0.0062, 0.3238, 0], ["Al", "3a", 0, 0, 0.165], ["Al", "3a", 0, 0, 0.5028], ["Se", "3a", 0, 0, 0.9435], ["S", "3a", 0, 0, 0.2894], ["S", "3a", 0, 0, 0.6277], ["S", "9b", 0.0244, 0.336, 0.1271]], "relaxed_in": "r²SCAN", "starting_structure": "a calculated one, made by putting other elements into a structure from the Materials Project or the Crystallography Open Database and relaxing it with the learned potential PET-OMat"}, "ground_state": {"method": "r²SCAN", "program": "dft", "energy_above_hull_meV_per_atom": 28, "magnetic_order": "none"}, "notes_on_the_results": {"notes": ["ε∞ is 5.07 and ε₀ is 8.11, and 1/ε∞ − 1/ε₀, as a mean over directions, is 0.0740. The longitudinal polar modes that screen most lie between 13 and 59 meV. One mean stands for them only roughly.", "Electrons, at Γ: the conductivity mass is 0.23, and α uses ⟨√m⟩² = 0.23. Summed over the polar modes, α is 0.68, and with a mean phonon of 40 meV the length √(ħ/2mω) is 20.1 Å. The polaron is bound by 27.6 meV, and its mass is 0.26.", "Holes, at a point near k = (0.21, −0.09, 0.02): the conductivity mass is 1.3, and α uses ⟨√m⟩² = 1.7. Summed over the polar modes, α is 1.86, and with a mean phonon of 40 meV the length √(ħ/2mω) is 7.4 Å. The polaron is bound by 76.3 meV, and its mass is 2.3. With the band's anisotropy, the coupling is taken to add to the polaron's mass as α = 2.58 would in a round band. By direction and band, the masses run from about 0.57 to 5.6 or more, so one mass stands for them only roughly. At Γ the valence bands are within 0.05 eV of this edge, which a parabola with that conductivity mass wouldn't be, so the holes' values are rough."]}, "run_times": {"this_property": ["r²SCAN DFPT Γ-point phonons, permittivity and Born charges with their ground state (11 atoms, 4×4×4 k-mesh, further k-points of its own for the field's response): 40 s on 16 vCPUs (AMD EPYC).", "r²SCAN single point with band energies, 2 runs (11 atoms, 50 k-points): 6 s (bands at 1 k-point) and 23 s (bands at 77 k-points) on 4 vCPUs (AMD EPYC).", "r²SCAN single point with band energies (11 atoms, 50 k-points, bands at 393 k-points): 19 s on 16 vCPUs (AMD EPYC).", "Together these used 18 vCPU-minutes."]}}